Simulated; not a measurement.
{"subject": "Diffusion of one Ir adatom on Mo(110), with half a layer of O in threefold hollows (2×1)", "series": ["Adatoms on Mo(110), with half a layer of O in threefold hollows (2×1), in which the adatom changes"], "substrate": "The cell has Mo₆₄O₈ and one adatom, in 10.89 × 10.89 Å at 109°, and is 23.3 Å high. The slab was cut from the bulk crystal, with 4 atomic layers. The lowest 2 are held at the bulk's places. Its lattice constants are r²SCAN+rVV10's. The pattern of O is borrowed from W(110). The clean slab was relaxed in each semilocal method, also from one random shake, which found nothing lower by over 0.02 eV.", "method": {"r²SCAN+rVV10": "Plane-wave PAW in the DFT code, with a cutoff of 570 eV (the middle of a smooth one), 3 × 3 k-points centred on Γ, Gaussian smearing of 0.15 eV extrapolated to zero, and a dipole correction. Sites and saddles were run without spin, unless a test of each found a lower magnetic state. Each site and saddle is converged to 0.03 eV/Å on DFT's own forces, and each saddle's DFT curvature along its path is negative or nearly zero, unless a doubt says otherwise. Forces had an SCF tolerance of 1e-6 eV an atom, which is looser than the default. Each energy had the default, and the program's search for lower electronic states.", "rev-vdW-DF2": "Converged in the same way in the same cell, with a cutoff of 510 eV. Its points began at r²SCAN+rVV10's, and it had no search of its own for other sites or paths.", "RPBE": "Converged in the same way in the same cell, with a cutoff of 510 eV. Its points began at r²SCAN+rVV10's, and it had no search of its own for other sites or paths.", "search": "The learned potential PET-MAD-S v1.6.0, corrected to this case's 74 r²SCAN+rVV10 points, proposed the structures. From 18 unlike places it found 4 sites and traced 17 paths between sites. Exchange with the surface's atoms isn't covered. Every energy here is DFT's, but which sites a saddle joins, and the stability of each point in other directions, rest on that corrected potential.", "left_out": "The energies have no zero-point or thermal part, and no spin–orbit coupling. The cell is neutral, and the surface has no defects but those named."}, "known_errors": ["Against 87 measured barriers on flat faces, mostly of metals, r²SCAN+rVV10's median error is 26% (0.08 eV), more often too high than too low, which misses our mark of 20%. Between cases that share an adatom or a substrate and differ by over 0.1 eV, it has the right order in 169 of 186 pairs, with a mean error of 47% of the mean difference. The measurements have errors too, and those of different laboratories sometimes differ severalfold. Only 9 of them aren't on metals (Ge(001), Si(001), TiO2(110), graphene), and there the median error is 31% (0.09 eV), or 26% in PBEsol.", "Against 26 measured adsorption energies of metal atoms, nearly all on metals, r²SCAN+rVV10's median error is 26% (0.53 eV; always guessing the measured median gives 15%), and it binds too strongly in 21. That misses our mark of 10%.", "A harder search from other starts, begun on another potential, was made for 19 random cases of this sort (4 slower ones, on the less symmetric faces above all, had not ended, and may do worse). It changed 1 of 18 barriers by over 0.03 eV (+0.12 eV), and 3 more had a value in only one of the searches. Rearranged structures are only met by chance, and it met one over 0.1 eV below the usual search's lowest in 4 of those cases. In one its lowest site was 0.1 eV (3%) lower.", "Thicker or wider slabs of this sort weren't tried with an adatom."], "meanings": "An adsorption energy is from the clean slab and the free atom, and is negative where the atom binds. A barrier for hopping is the highest saddle on the lowest route that was found from the adatom's lowest site to a copy of it, less that site's energy. A structure counts as rearranged, and not as a site, if an atom of the slab has left its place, or if the adatom lies over 2 Å below where it would touch the slab from above (by covalent radii).", "doubts": ["Some of these results are doubtful; see the notes after them."], "energies_eV": {"barrier for hopping, in the easiest direction": {"r²SCAN+rVV10": 1.077, "rev-vdW-DF2": 1.004, "RPBE": 0.959}, "barrier for hopping, in any other direction": {"r²SCAN+rVV10": 1.673, "rev-vdW-DF2": 1.591, "RPBE": 1.541}, "adsorption energy": {"r²SCAN+rVV10": -5.814, "rev-vdW-DF2": -6.107, "RPBE": -4.993}, "adsorption energy in the rearranged structure": {"r²SCAN+rVV10": -6.236}}, "agreement_between_methods": ["The barrier for hopping spans 0.118 eV among these 3 methods, or 12% of their mean size.", "The adsorption energy spans 1.114 eV among these 3 methods, or 20% of their mean size.", "They agree on the sign of each energy that more than one of them gives."], "rates_per_second": {"about": "At 25, 100, 250 and 400 °C, for crossing one copy of that saddle from the site that its barrier counts from, by transition-state theory with no tunnelling or recrossing. Every method takes r²SCAN+rVV10's prefactors, which treat the adatom alone, on a held slab, as a quantum harmonic oscillator. The prefactors haven't been checked against measurements, and an error of 0.1 eV in a barrier changes a rate 49-fold at 25 °C and 5.6-fold at 400 °C.", "hopping, in the easiest direction": {"prefactor": "2.2e12, 2.2e12, 2.2e12, 2.2e12 (from vibrations of 2.2, 3.2 and 4.9 THz at the site, and 3.0 and 5.2 THz across the saddle)", "r²SCAN+rVV10": "1.3e-6, 6.1e-3, 9.1e1, 1.9e4", "rev-vdW-DF2": "2.3e-5, 5.9e-2, 4.6e2, 6.6e4", "RPBE": "1.3e-4, 2.4e-1, 1.2e3, 1.4e5", "fastest_over_slowest": "99, 39, 14, 7.6"}, "hopping, in any other direction": {"prefactor": "2.2e12, 2.2e12, 2.2e12, 2.2e12 (assumed to be that for hopping in the easiest direction, so these rates may be tenfold off or more)", "r²SCAN+rVV10": "1.1e-16, 5.5e-11, 1.6e-4, 6.4e-1", "rev-vdW-DF2": "2.8e-15, 7.0e-10, 1.0e-3, 2.6e0", "RPBE": "1.9e-14, 3.3e-9, 3.1e-3, 6.2e0", "fastest_over_slowest": "1.7e2, 61, 19, 9.7"}}, "routes_in_r²SCAN+rVV10": {"barrier for hopping, in the easiest direction": "On the corrected potential the route has 1 move, of 2.7 Å, and advances by (0.9, -2.6) Å.", "barrier for hopping, in any other direction": "On the corrected potential the route has 3 moves, of 0.2, 3.4 and 1.9 Å, and advances by (-5.4, 0.0) Å. A move of under 0.3 Å is the surface's own rearrangement, such as a dimer's flip."}, "sites_and_saddles_in_r²SCAN+rVV10": {"lowest site": {"nearest_neighbours_A": "1 Mo at 2.35, 1 Mo at 2.53, 1 Mo at 2.67, 1 O at 2.78, 1 Mo at 2.79", "height_over_the_clean_slab's_outermost_atom_A": 0.65, "most_displaced_atom_of_the_slab": "O, by 0.20 Å", "adatom's_Bader_charge_e": -0.57, "adatom's_Hirshfeld_moment_muB": 0.0, "change_in_the_work_function_eV": -0.26, "atoms_around_the_adatom_A": "Ir 0.00 0.00 0.00; Mo 0.72 1.37 -1.77; Mo -1.12 -1.50 -1.70; Mo 1.53 -1.33 -1.74; O -2.65 -0.57 -0.61; Mo -1.93 1.09 -1.69; O 3.02 -0.45 -0.63; O 2.22 2.20 -0.60; O -1.64 -3.13 -0.62; Mo -0.17 -0.09 -3.97; O -3.37 2.08 -0.63; Mo 3.50 1.17 -1.78"}, "saddle of the hop in the easiest direction": {"energy_over_the_lowest_site_eV": 1.077, "nearest_neighbours_A": "1 Mo at 2.28, 1 Mo at 2.46", "height_over_the_clean_slab's_outermost_atom_A": 0.78, "most_displaced_atom_of_the_slab": "O, by 0.25 Å", "adatom's_Bader_charge_e": -0.52, "adatom's_Hirshfeld_moment_muB": 0.0, "change_in_the_work_function_eV": -0.2, "adatom's_rough_share_of_the_motion_along_the_path": 0.92, "atoms_around_the_adatom_A": "Ir 0.00 0.00 0.00; Mo 1.24 0.16 -1.90; Mo -1.60 -0.01 -1.87; O -2.17 -1.73 -0.75; O 2.74 1.04 -0.75; Mo -0.61 -2.55 -1.83; Mo 0.19 2.64 -1.88; O -3.00 0.97 -0.76; Mo 2.02 -2.43 -1.91; O 3.47 -1.61 -0.76; O 1.65 3.52 -0.76; Mo -2.41 2.58 -1.87"}, "saddle of the hop in another direction": {"energy_over_the_lowest_site_eV": 1.673, "nearest_neighbours_A": "1 O at 2.02, 1 Mo at 2.32, 1 Mo at 2.61, 1 Mo at 2.67", "height_over_the_clean_slab's_outermost_atom_A": 0.67, "most_displaced_atom_of_the_slab": "O, by 1.95 Å, with its neighbours 1 Mo at 1.99, 1 Mo at 2.03, 1 Mo at 2.08 Å", "adatom's_Bader_charge_e": -0.31, "adatom's_Hirshfeld_moment_muB": 0.29, "cell's_moment_muB": 0.31, "change_in_the_work_function_eV": -0.13, "adatom's_rough_share_of_the_motion_along_the_path": 0.23, "atoms_around_the_adatom_A": "Ir 0.00 0.00 0.00; O 1.43 -1.38 -0.35; Mo -1.03 0.75 -1.94; Mo -0.05 -1.90 -1.78; Mo 1.89 0.68 -1.76; O 2.21 2.37 -0.59; Mo -2.66 -2.00 -1.79; Mo 2.78 -1.92 -1.75; Mo 0.95 3.24 -1.92; Mo -3.56 0.59 -1.79; Mo -1.79 3.20 -1.83; Mo 0.95 -0.66 -3.98; O -0.39 4.12 -0.69"}, "other site 1": {"energy_over_the_lowest_site_eV": 0.092, "nearest_neighbours_A": "1 Mo at 2.39, 1 Mo at 2.44, 1 Mo at 2.76, 1 Mo at 2.82", "height_over_the_clean_slab's_outermost_atom_A": 0.69, "most_displaced_atom_of_the_slab": "O, by 1.05 Å, with its neighbours 1 Mo at 1.91, 1 Mo at 2.09, 1 Mo at 2.19 Å", "adatom's_Bader_charge_e": -0.65, "adatom's_Hirshfeld_moment_muB": 0.0, "change_in_the_work_function_eV": -0.31, "atoms_around_the_adatom_A": "Ir 0.00 0.00 0.00; Mo -0.91 -1.38 -1.72; Mo 0.81 1.41 -1.82; Mo 1.67 -1.28 -1.79; Mo -1.85 1.23 -1.74; O 3.14 -0.45 -0.68; O 2.34 2.18 -0.66; O -3.32 0.01 -0.67; O -1.52 -2.99 -0.66; O -3.11 2.37 -0.63; Mo -0.04 -0.03 -4.01"}, "rearranged structure": {"energy_over_the_lowest_site_eV": -0.423, "nearest_neighbours_A": "1 Mo at 2.40, 1 Mo at 2.44, 1 Mo at 2.77, 1 Mo at 2.85", "height_over_the_clean_slab's_outermost_atom_A": 0.67, "most_displaced_atom_of_the_slab": "O, by 2.56 Å, with its neighbours 1 Mo at 2.00, 1 Mo at 2.05, 1 Mo at 2.06 Å", "adatom's_Bader_charge_e": -0.67, "adatom's_Hirshfeld_moment_muB": 0.0, "change_in_the_work_function_eV": -0.24, "atoms_around_the_adatom_A": "Ir 0.00 0.00 0.00; Mo -0.91 -1.37 -1.74; Mo 0.87 1.40 -1.79; Mo 1.75 -1.24 -1.76; Mo -1.77 1.22 -1.87; O 3.18 -0.37 -0.63; O 2.33 2.24 -0.62; O -1.46 -2.99 -0.65; O -3.09 2.15 -0.64; Mo 0.03 -0.04 -4.01"}}, "clean_surface": {"work_function_eV": {"r²SCAN+rVV10": 5.16, "rev-vdW-DF2": 5.37, "RPBE": 5.03}, "top_layer's_d_band_centre_from_the_Fermi_level_eV": {"r²SCAN+rVV10": {"Mo": -0.33}}}, "free_atom": {"moment_muB": {"r²SCAN+rVV10": 3.0, "rev-vdW-DF2": 3.0, "RPBE": 3.0}}, "notes_on_the_results": {"doubts": ["The search met a structure in which the atom has gone beneath the surface, or displaced or reacted with its atoms, and which is 0.42 eV lower in r²SCAN+rVV10. So any barriers are those of a metastable adatom, and the barrier to that structure, which wasn't calculated, may be lower."]}, "run_times": ["r²SCAN+rVV10 relaxation of a clean slab (72 atoms): 1,120 s on 16 vCPUs (AMD EPYC).", "search for sites and paths on the learned potential PET-MAD-S v1.6.0 (73 atoms): 905 s on 8 vCPUs (Intel Xeon).", "r²SCAN+rVV10 single points that steer the search in the DFT code, 16 runs (73 atoms): 86 to 902 s each on 16 vCPUs (AMD EPYC, AMD EPYC 9755, Intel Xeon, Intel Xeon Platinum 8488C).", "search for sites and paths on the learned potential PET-MAD-S v1.6.0, corrected to the DFT points so far, 3 runs (73 atoms): 739 to 1,074 s each on 16 vCPUs (Intel Xeon).", "r²SCAN+rVV10 points that settle a minimum, and its search for lower states, in the DFT code, 3 runs (73 atoms): 674 to 3,403 s each on 16 vCPUs (AMD EPYC, Intel Xeon, Intel Xeon 6975P-C).", "r²SCAN+rVV10 points that settle a saddle, and its search for lower states, in the DFT code, 7 runs (73 atoms): 848 to 3,889 s each on 16 vCPUs (AMD EPYC, Intel Xeon).", "search for sites and paths on the learned potential PET-MAD-S v1.6.0, corrected to the DFT points so far (73 atoms): 502 s on 8 vCPUs (AMD EPYC).", "r²SCAN+rVV10 single point of a clean slab, with the search for lower states, in the DFT code (72 atoms): 972 s on 16 vCPUs (AMD EPYC).", "r²SCAN+rVV10 states of a free atom in the DFT code (1 atoms): 242 s on 8 vCPUs (AMD EPYC).", "r²SCAN+rVV10 single points for the adatom's vibrations in the DFT code, 2 runs (73 atoms): 369 to 448 s each on 16 vCPUs (AMD EPYC).", "rev-vdW-DF2 relaxation of a clean slab, 2 runs (72 atoms): 62 to 429 s each on 16 vCPUs (AMD EPYC, Intel Xeon).", "rev-vdW-DF2 single point of a clean slab, with the search for lower states, in the DFT code (72 atoms): 368 s on 16 vCPUs (Intel Xeon).", "rev-vdW-DF2 states of a free atom in the DFT code (1 atoms): 81 s on 8 vCPUs (AMD EPYC).", "rev-vdW-DF2 points that settle a minimum, and its search for lower states, in the DFT code, 2 runs (73 atoms): 354 to 887 s each on 16 vCPUs (AMD EPYC, Intel Xeon).", "rev-vdW-DF2 points that settle a saddle, and its search for lower states, in the DFT code, 4 runs (73 atoms): 445 to 710 s each on 16 vCPUs (AMD EPYC, Intel Xeon).", "RPBE relaxation of a clean slab, 2 runs (72 atoms): 64 to 455 s each on 16 vCPUs (AMD EPYC, Intel Xeon).", "RPBE single point of a clean slab, with the search for lower states, in the DFT code (72 atoms): 380 s on 16 vCPUs (Intel Xeon).", "RPBE states of a free atom in the DFT code (1 atoms): 68 s on 8 vCPUs (AMD EPYC).", "RPBE points that settle a minimum, and its search for lower states, in the DFT code, 2 runs (73 atoms): 358 to 754 s each on 16 vCPUs (AMD EPYC, Intel Xeon).", "RPBE points that settle a saddle, and its search for lower states, in the DFT code, 4 runs (73 atoms): 361 to 784 s each on 16 vCPUs (AMD EPYC, AMD EPYC 9755, Intel Xeon)."]}